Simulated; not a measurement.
{"formula": "CoCu2", "space_group": "Cmcm", "property": "magnetic ground state among collinear orders", "method": {"name": "r²SCAN", "program": "dft", "known_error": "On metals of V to Ni other than oxides and halides in our tests, it told rightly whether a magnet has a net moment or is an antiferromagnet in 82 of 96, made strong magnets' net moments 14% too large on average, and gave moments to 13 of 22 that have no magnetic order. Its competing phases and elements may have used any of our builds. Put on one zero, their energies agreed within 0.13 meV per atom in nine of ten, but about one magnetic run in fifty ended in another state."}, "notes": ["The moments are spins alone, and a site's is that within a sphere whose radius is about 0.4 of its atom's shortest bond.", "r²SCAN puts the magnetic metals Cr, Fe and Co too low in energy beside many of their compounds, so one that has been made can seem unstable, most of all where that element is among its competing phases.", "Plain r²SCAN's moments in the antiferromagnetic metals that we tested were about right where the measured ones are large, but 1 to 2 μB too high where those are about 2 μB or less. Plain r²SCAN also gives moments, small or large, to many metals that have no magnetic order."], "caution": "Some of these results are doubtful; see the notes after them.", "structure": {"cell": {"a": 2.498, "b": 13.198, "c": 4.112}, "sites": [["Co", "4c", 0, 0.2283, 0.25], ["Cu", "4c", 0, 0.5588, 0.25], ["Cu", "4c", 0, 0.8922, 0.25]], "relaxed_in": "r²SCAN", "starting_structure": "a calculated one from the Alexandria database"}, "values": {"magnetic_order": "antiferromagnetic", "kind_of_order_is_decided_in_this_method": true, "net_moment_μB_per_formula_unit": 0.0, "site_moments_μB": {"Co": [1.94, -1.94]}, "list_of_orders": [{"order": "the ground state's order (spins opposed in none of the Co–Co pairs at 2.47 Å, all at 6.38 Å and all at 6.72 Å)", "energy_meV_per_magnetic_atom": -9.7}, {"order": "parallel spins", "energy_meV_per_magnetic_atom": 0}, {"order": "spins opposed in 1/4 of the Co–Co pairs at 2.47 Å, 1/4 at 6.38 Å and 1/4 at 6.72 Å", "energy_meV_per_magnetic_atom": 154}, {"order": "spins opposed in half of the Co–Co pairs at 2.47 Å, half at 6.38 Å and none at 6.72 Å", "energy_meV_per_magnetic_atom": 154}, {"order": "spins opposed in all of the Co–Co pairs at 2.47 Å, all at 6.38 Å and none at 6.72 Å", "energy_meV_per_magnetic_atom": 268}]}, "ground_state": {"method": "r²SCAN", "program": "dft", "energy_above_hull_meV_per_atom": 107}, "notes_on_the_results": {"notes": ["By their coarse meshes of k-points, the list's energies can be several meV off.", "Spins are parallel out to 6.32 Å, and opposed in all of the Co–Co pairs at 6.37 Å and in none at 6.47 Å. The spins form alternating (010) layers, 6.6 Å apart.", "This is the lowest state found from 11 collinear starts. The list's distances and energies, per Co, are from rougher runs with fewer k-points, on the structure relaxed from parallel spins. With the two compared states relaxed and with the full k-points, this state lies 13.1 meV per Co below parallel spins. The list leaves out further states, from +157 up."]}}